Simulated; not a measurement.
{"title": "Hydrogen abstraction by a radical, on α-cristobalite SiO₂(101) with 4.9 single silanols per nm²: first Ta(NMe₂)₅ binds at O–H and loses NMe₂ as HNMe₂; and in this step the radical H takes a hydrogen from the grafted group's NMe₂", "sort": "hydrogen abstraction by a radical", "process": "Steps of this sort occur in a plasma's half-cycle of atomic layer deposition. These molecules and this surface are one of many combinations that were calculated for comparison, and need not be a working process.", "equation": "O–Ta(NMe₂)₄* + H → O–Ta(NMe₂)₃(NMeCH₂)* + H₂", "notation": "A star marks what is bound to the surface. The atoms before a grafted atom count the surface's hydrogens that its ligands have taken, and it may be bonded to more. NMe₂ is dimethylamido.", "surface": "α-cristobalite SiO₂(101) with 4.9 single silanols per nm², carrying the product of O–H* + Ta(NMe₂)₅ → O–Ta(NMe₂)₄* + HNMe₂. Its Ta atom is bonded to one O of the face's own", "molecules": ["Ta(NMe₂)₅, pentakis(dimethylamido)tantalum (PDMAT)", "H, hydrogen atom"], "series": [{"series": "on several surfaces: first Ta(NMe₂)₅ binds at X–H and loses NMe₂ as HNMe₂; and in this step the radical H takes a hydrogen from the grafted group's NMe₂", "what_changes": "the surface", "here": "α-cristobalite SiO₂(101) with 4.9 single silanols per nm²"}, {"series": "on α-cristobalite SiO₂(101) with 4.9 single silanols per nm²: first TaL₅ binds at O–H and loses L as HL; and in this step the radical H takes a hydrogen from the grafted group's L", "what_changes": "the ligand L", "here": "NMe₂"}, {"series": "on α-cristobalite SiO₂(101) with 4.9 single silanols per nm²: first a precursor of Ta binds at O–H and loses NMe₂ as HNMe₂; and in this step the radical H takes a hydrogen from the grafted group's NMe₂", "what_changes": "the rest of the precursor", "here": "Ta(NMe₂)₅"}, {"series": "on α-cristobalite SiO₂(101) with 4.9 single silanols per nm²: first Ta(NMe₂)₅ binds at O–H and loses NMe₂ as HNMe₂; and in this step the radical R takes a hydrogen from the grafted group's NMe₂", "what_changes": "the radical R", "here": "H"}], "method": {"slab": "The slab was cut from the bulk crystal, with two sheets of tetrahedra. Its lowest layers are held at the bulk's places, and their cut bonds are capped with H. Its top was annealed with the learned potential PET-MAD-S 1.6, and r²SCAN+rVV10 then chose among several forms. The cell has r²SCAN+rVV10's own lattice constants. For this record DFT relaxed all but the 40 held atoms of the slab's 148 (TaSi₃₂C₈H₃₉N₄O₆₄), in a periodic cell of 12.86 by 12.86 Å at 99° (1.63 nm²) that is 27.5 Å high.", "dft": "Plane-wave PAW DFT in our DFT code, with a cutoff of 540 eV (around which the plane waves fade out), the Γ point alone, Gaussian smearing of 0.01 eV and a dipole correction. Each gas is one molecule in a box, at the same cutoff. Structures were converged on r²SCAN+rVV10's own forces, to 0.03 eV/Å unless a doubt says otherwise, by our optimiser, in which a learned potential only chooses the next point. Each energy is then a single point with a search for lower electronic states, magnetic ones included. The values in HSE06-D3(BJ), rev-vdW-DF2, RPBE and ωB97M-V are such single points on r²SCAN+rVV10's structures, and not those methods' own minima or saddles. RPBE has no dispersion term, so can put a state that dispersion binds, as it does a large adsorbed molecule, far too high.", "search": "The radical was set down by rule at the 2 most open sites, and the path was sought in DFT from there, with no wider search. Each saddle has a negative curvature in DFT, and was followed down on both sides. Another path, or another reaction altogether, may exist.", "zero_point_terms": "They are harmonic, from the vibrations of 6 atoms at and around the reacting bonds, with all the others held. Each is for r²SCAN+rVV10's own states, and needn't suit a method whose value is between others.", "warnings": "The optimiser's points go through the program's interface for dynamics, which can warn of a trajectory's energy whenever the search jumps to an unrelated structure. A real change of electronic state at a given structure shows against its single point, and is then listed as a doubt."}, "known_errors": ["This sort of step hasn't been checked against measurements. Where 17 of our saddles' energies from the gas were set against experiments, mostly for small molecules on silicon and metals, r²SCAN+rVV10 was off by 0.38 eV on average (70% of their mean size), and too low in 16. On the same structures the error was 0.30 eV (55%) in rev-vdW-DF2, 0.28 eV (51%) in RPBE.", "On our structures, mostly of non-metals, VASP's single points repeated 133 of r²SCAN+rVV10's barriers to 0.008 eV on average (1% of their mean size), and 159 reaction energies to 0.012 eV (1%). A finer k-mesh moved such values by under 0.01 eV on average (under 1%), and by 0.17 eV at most.", "Energies are electronic ones, extrapolated to no smearing, with no zero-point, thermal or entropy terms and no spin–orbit coupling. They hold for this slab and coverage, and the slab's size wasn't varied for this case."], "reacting_bonds": {"site_and_mechanism": "from a CH₃ bonded to one N", "bonds_to_form": ["H149–H147"], "bonds_to_break": ["C142–H147"]}, "outcome": "One saddle was found on the path.", "values": [{"quantity": "barrier", "definition": "The energy of the saddle less that of the path's start. That minimum lies above the reactants apart in HSE06-D3(BJ) and ωB97M-V, so there the rise from the gas is larger.", "eV": {"r²SCAN+rVV10": 0.01, "HSE06-D3(BJ)": 0.03, "rev-vdW-DF2": -0.03, "RPBE": -0.03, "ωB97M-V": 0.07}, "agreement": "The slab's 4 methods with dispersion lie on both sides of zero, and span 0.10 eV.", "zero_point_term_to_add_eV": {"r²SCAN+rVV10": -0.05}}, {"quantity": "saddle's energy from the gas", "definition": "The energy of the saddle less that of the reactants apart. It's negative where the saddle lies below the gas's level.", "eV": {"r²SCAN+rVV10": -0.08, "HSE06-D3(BJ)": 0.09, "rev-vdW-DF2": -0.15, "RPBE": 0.02, "ωB97M-V": 0.24}, "agreement": "The slab's 4 methods with dispersion disagree on the sign, and span 0.39 eV.", "zero_point_term_to_add_eV": {"r²SCAN+rVV10": -0.05}}, {"quantity": "reverse barrier", "definition": "The energy of the saddle less that of the path's end.", "eV": {"r²SCAN+rVV10": 0.77, "HSE06-D3(BJ)": 0.77, "rev-vdW-DF2": 0.84, "RPBE": 0.95, "ωB97M-V": 0.91}, "agreement": "The slab's 4 methods with dispersion span 0.14 eV, or 18% of r²SCAN+rVV10's value.", "zero_point_term_to_add_eV": {"r²SCAN+rVV10": -0.02}}, {"quantity": "largest rise", "definition": "Each method's own largest rise from one state to a later one, between the reactants and the products, among the states that it calculated. In r²SCAN+rVV10 it's from the path's end to the products apart.", "eV": {"r²SCAN+rVV10": 0.03, "HSE06-D3(BJ)": 0.09, "rev-vdW-DF2": 0.03, "RPBE": 0.05, "ωB97M-V": 0.24}, "agreement": "The slab's 4 methods with dispersion span 0.21 eV.", "zero_point_term_to_add_eV": {"r²SCAN+rVV10": -0.06}}, {"quantity": "adsorption energy", "definition": "The energy of the path's start less that of the reactants apart. It's negative where the gas binds, before it reacts. That state is only where the aimed path led, and no other place was searched.", "eV": {"r²SCAN+rVV10": -0.08, "HSE06-D3(BJ)": 0.06, "rev-vdW-DF2": -0.12, "RPBE": 0.05, "ωB97M-V": 0.17}, "agreement": "The slab's 4 methods with dispersion disagree on the sign, and span 0.29 eV. RPBE, without dispersion, has the opposite sign to r²SCAN+rVV10.", "zero_point_term_to_add_eV": {"r²SCAN+rVV10": 0.01}}, {"quantity": "reaction energy", "definition": "The energy of the products apart less that of the reactants apart. It's negative where the step releases energy. The surface after was relaxed from this path's end, and may not be in its lowest form.", "eV": {"r²SCAN+rVV10": -0.81, "HSE06-D3(BJ)": -0.64, "rev-vdW-DF2": -0.96, "RPBE": -0.94, "ωB97M-V": -0.63}, "agreement": "The slab's 4 methods with dispersion agree on the sign, and span 0.33 eV, or 41% of r²SCAN+rVV10's value. RPBE, without dispersion, has the same sign as r²SCAN+rVV10.", "zero_point_term_to_add_eV": {"r²SCAN+rVV10": -0.08}}, {"quantity": "reaction energy before anything leaves", "definition": "The energy of the path's end less that of the reactants apart.", "eV": {"r²SCAN+rVV10": -0.84, "HSE06-D3(BJ)": -0.68, "rev-vdW-DF2": -0.99, "RPBE": -0.93, "ωB97M-V": -0.67}, "agreement": "The slab's 4 methods with dispersion agree on the sign, and span 0.32 eV, or 38% of r²SCAN+rVV10's value. RPBE, without dispersion, has the same sign as r²SCAN+rVV10.", "zero_point_term_to_add_eV": {"r²SCAN+rVV10": -0.02}}, {"quantity": "desorption energy of what leaves", "definition": "The energy of the products apart less that of the path's end. It includes the surface's relaxation afterwards, and no barrier to it was searched for.", "eV": {"r²SCAN+rVV10": 0.03, "HSE06-D3(BJ)": 0.04, "rev-vdW-DF2": 0.03, "RPBE": -0.01, "ωB97M-V": 0.04}, "agreement": "The slab's 4 methods with dispersion agree on the sign, and span 0.01 eV.", "zero_point_term_to_add_eV": {"r²SCAN+rVV10": -0.06}}], "rate_constants": {"about": "log₁₀ of rates in s⁻¹ over one saddle at one site, by harmonic transition-state theory. Each takes its method's energies, and r²SCAN+rVV10's quantum vibrations of the atoms that the zero-point terms cover, with those under 50 cm⁻¹ raised to that. The spread is that of the methods with dispersion. It isn't the whole error, since tunnelling, other paths, anharmonic motion and the other atoms' entropy are left out. None is given where a barrier is too low for the theory, or from a molecule that the method binds by under 3kT. They haven't been checked against measurements, and aren't rates of growth or etching.", "tables": [{"of": "From the gas over the saddle. It's for a free site and an ideal gas at 1 Torr, and holds while adsorbed molecules mostly desorb again. None is given where they would mostly fill the site.", "rates": [{"celsius": 100, "log10_per_second": {"r²SCAN+rVV10": null, "HSE06-D3(BJ)": 4.9, "rev-vdW-DF2": null, "RPBE": null, "ωB97M-V": 2.8}}, {"celsius": 200, "log10_per_second": {"r²SCAN+rVV10": null, "HSE06-D3(BJ)": 5.0, "rev-vdW-DF2": null, "RPBE": 5.7, "ωB97M-V": 3.3}}, {"celsius": 300, "log10_per_second": {"r²SCAN+rVV10": null, "HSE06-D3(BJ)": 5.1, "rev-vdW-DF2": null, "RPBE": 5.6, "ωB97M-V": 3.7}}, {"celsius": 400, "log10_per_second": {"r²SCAN+rVV10": null, "HSE06-D3(BJ)": 5.1, "rev-vdW-DF2": null, "RPBE": 5.6, "ωB97M-V": 3.9}}]}]}, "notes": ["A separate search over sites and conformers found no product of this equation alone that lies more than 0.05 eV below this path's."], "states": {"about": "All of these are r²SCAN+rVV10's, unless a key names another method. An atom's number is its place in the cell, and a bonded neighbour is any atom within about 1.3 times the sum of the covalent radii, which at a saddle can be a mere contact. Energies count from the surface before the step, with any arriving gas far away. An imaginary wavenumber is from DFT's curvature along a direction that the optimiser's model gave, so its size is a lower limit. Stiff vibrations are the harmonic ones above 1300 cm⁻¹, of the atoms around the reacting bonds alone. Atoms' moments are Hirshfeld's. A slab's gap and edges are those of the whole thin slab at its k-points, surface states and underside included, so they aren't the material's own. Where a molecule has no bound empty level, its LUMO is a state of its box. The dipole is the whole cell's, and is positive where its positive end is on top.", "in_order": [{"state": "the surface before the step", "is": "a minimum", "lengths_Å": {"C142–H147": 1.1}, "stiff_vibrations_per_cm": [1439, 1475, 1497, 2948, 2991, 3080], "bonded_neighbours_Å": {"C142": "H148 1.09, H147 1.10, H146 1.10, N141 1.45", "H147": "C142 1.10"}, "bader_charges_e": {"C142": 0.38, "H147": -0.01}, "gap_eV": {"r²SCAN+rVV10": 3.82, "HSE06-D3(BJ)": 4.75}, "band_edges_from_the_vacuum_eV": {"r²SCAN+rVV10": {"highest_filled": -5.05, "lowest_empty": -1.23}, "HSE06-D3(BJ)": {"highest_filled": -5.66, "lowest_empty": -0.91}}, "dipole_e_Å": 0.6}, {"state": "the arriving gas", "is": "an atom of H", "bonded_neighbours_Å": {"H149": "none"}, "bader_charges_e": {"H149": 0.0}, "moments_muB": {"molecule": 1.0, "H149": 1.0}}, {"state": "the path's start", "is": "a minimum", "energy_eV": -0.08, "lengths_Å": {"H149–H147": 1.41, "C142–H147": 1.14}, "stiff_vibrations_per_cm": [1409, 1433, 1470, 2310, 2968, 3083], "bonded_neighbours_Å": {"C142": "H148 1.09, H146 1.10, H147 1.14, N141 1.43", "H147": "C142 1.14", "H149": "none"}, "bader_charges_e": {"C142": 0.35, "H147": 0.03, "H149": -0.07}, "moments_muB": {"cell": 1.0, "H149": 0.7, "C142": 0.11}, "gap_eV": {"r²SCAN+rVV10": 2.18, "HSE06-D3(BJ)": 3.03}, "dipole_e_Å": 0.42}, {"state": "the saddle", "is": "a saddle", "energy_eV": -0.08, "lengths_Å": {"H149–H147": 1.17, "C142–H147": 1.2}, "angles_deg": {"C142–H147–H149": 178}, "imaginary_wavenumber_per_cm": 601, "stiff_vibrations_per_cm": [1355, 1381, 1463, 1557, 2975, 3090], "bonded_neighbours_Å": {"C142": "H148 1.09, H146 1.10, H147 1.20, N141 1.42", "H147": "C142 1.20", "H149": "none"}, "bader_charges_e": {"C142": 0.35, "H147": 0.07, "H149": -0.11}, "moments_muB": {"cell": 1.0, "H149": 0.56, "C142": 0.19}, "gap_eV": {"r²SCAN+rVV10": 2.02, "HSE06-D3(BJ)": 2.77}, "dipole_e_Å": 0.35}, {"state": "the path's end", "is": "a minimum", "energy_eV": -0.84, "lengths_Å": {"H149–H147": 0.74, "C142–H147": 3.11}, "stiff_vibrations_per_cm": [1508, 3115, 3223, 4394], "bonded_neighbours_Å": {"C142": "H148 1.08, H146 1.08, N141 1.34", "H147": "H149 0.74", "H149": "H147 0.74"}, "bader_charges_e": {"C142": 0.48, "H147": 0.0, "H149": -0.01}, "moments_muB": {"cell": 1.0, "C142": 0.42, "Ta112": 0.31}, "gap_eV": {"r²SCAN+rVV10": 1.38, "HSE06-D3(BJ)": 2.03}, "dipole_e_Å": 0.61}, {"state": "the surface after the step", "is": "a minimum", "stiff_vibrations_per_cm": [1509, 3114, 3223], "bonded_neighbours_Å": {"C142": "H148 1.08, H146 1.08, N141 1.34"}, "bader_charges_e": {"C142": 0.49}, "moments_muB": {"cell": 1.0, "C142": 0.42, "Ta112": 0.31}, "gap_eV": {"r²SCAN+rVV10": 1.39, "HSE06-D3(BJ)": 2.03}, "band_edges_from_the_vacuum_eV": {"r²SCAN+rVV10": {"highest_filled": -3.25, "lowest_empty": -1.86}, "HSE06-D3(BJ)": {"highest_filled": -3.59, "lowest_empty": -1.56}}, "dipole_e_Å": 0.63}, {"state": "the leaving gas", "is": "a molecule of H₂", "lengths_Å": {"H149–H147": 0.74}, "stiff_vibrations_per_cm": [4431], "bonded_neighbours_Å": {"H147": "H149 0.74", "H149": "H147 0.74"}, "bader_charges_e": {"H147": 0.0, "H149": 0.0}, "homo_lumo_gap_eV": {"r²SCAN+rVV10": 10.91, "HSE06-D3(BJ)": 11.49}}]}, "structures": {"about": "Positions in Å of the reacting groups and the atoms that hold them, with the vacuum along +z. The slab is periodic in its plane, so two bonded atoms may be printed a cell apart. The minima and saddles are r²SCAN+rVV10's.", "the path's start": "N141 4.11 12.49 18.17; C142 3.84 11.38 19.04; H146 4.59 11.27 19.83; H147 2.85 11.53 19.59; H148 3.76 10.43 18.49; H149 1.65 11.84 20.26", "the saddle": "N141 4.11 12.48 18.18; C142 3.85 11.37 19.03; H146 4.56 11.29 19.87; H147 2.79 11.51 19.59; H148 3.78 10.42 18.50; H149 1.78 11.68 20.16", "the path's end": "N141 4.06 12.40 18.22; C142 3.82 11.35 19.01; H146 3.62 11.48 20.07; H147 1.04 12.47 19.84; H148 3.86 10.36 18.59; H149 0.50 12.89 20.13"}, "run_times": ["search for the lowest product with the learned potential PET-MAD and D3(BJ), 2 runs (149 to 158 atoms): 567 to 850 s each on 16 vCPUs (AMD EPYC, Intel Xeon).", "first guesses at the step's saddles with the learned potential PET-MAD and D3(BJ) (158 atoms): 582 s on 16 vCPUs (Intel Xeon).", "relaxations with a learned potential, and not DFT (148 atoms): 64 s on one shared H100.", "checks of the proposed structures with the learned potential PET-MAD and D3(BJ) (158 atoms): 68 s on 8 vCPUs (AMD EPYC).", "r²SCAN+rVV10 relaxation in our DFT code, with the learned potential PET-MAD choosing the steps, 11 runs (112 to 148 atoms): 40 to 875 s each on 16 vCPUs (AMD EPYC, Intel Xeon).", "r²SCAN+rVV10 single point in our DFT code, with a search for lower electronic states, 14 runs (112 to 149 atoms): 43 to 257 s each on 16 vCPUs (AMD EPYC, Intel Xeon).", "r²SCAN+rVV10 relaxation of a molecule in our DFT code, with the learned potential PET-MAD choosing the steps (46 atoms): 52 s on 16 vCPUs (AMD EPYC).", "r²SCAN+rVV10 single point of a molecule in our DFT code, with a search for lower electronic states (46 atoms): 48 s on 16 vCPUs (AMD EPYC).", "r²SCAN+rVV10 relaxation of a molecule in our DFT code, with the learned potential PET-MAD choosing the steps, 2 runs (1 to 2 atoms): 14 to 27 s each on 8 vCPUs (AMD EPYC).", "r²SCAN+rVV10 single point of a molecule in our DFT code, with a search for lower electronic states, 2 runs (1 to 2 atoms): 17 to 27 s each on 8 vCPUs (AMD EPYC).", "r²SCAN+rVV10 search for saddles and their ends in our DFT code, with the learned potential PET-MAD choosing the steps (149 atoms): 1,551 s on 16 vCPUs (Intel Xeon).", "rev-vdW-DF2 single point of a molecule in our DFT code, with a search for lower electronic states, 2 runs (1 to 2 atoms): 17 to 19 s each on 8 vCPUs (AMD EPYC, Intel Xeon).", "RPBE single point of a molecule in our DFT code, with a search for lower electronic states, 2 runs (1 to 2 atoms): 9 to 10 s each on 8 vCPUs (AMD EPYC, Intel Xeon).", "HSE06-D3(BJ) single point of a molecule in our DFT code, with a search for lower electronic states, 2 runs (1 to 2 atoms): 9 to 11 s each on 8 vCPUs (AMD EPYC, Intel Xeon).", "ωB97M-V single point of a molecule in our DFT code, with a search for lower electronic states, 2 runs (1 to 2 atoms): 31 to 46 s each on 8 vCPUs (AMD EPYC, Intel Xeon).", "rev-vdW-DF2 single point in our DFT code, with a search for lower electronic states (148 atoms): 72 s on 16 vCPUs (Intel Xeon).", "RPBE single point in our DFT code, with a search for lower electronic states (148 atoms): 69 s on 16 vCPUs (AMD EPYC).", "HSE06-D3(BJ) single point in our DFT code, with a search for lower electronic states (148 atoms): 17 s on one H200.", "ωB97M-V single point in our DFT code, with a search for lower electronic states (148 atoms): 32 s on one H200.", "rev-vdW-DF2 single points on 4 structures in our DFT code, with a search for lower electronic states (149 atoms): 490 s on 16 vCPUs (Intel Xeon).", "RPBE single points on 4 structures in our DFT code, with a search for lower electronic states (149 atoms): 375 s on 16 vCPUs (AMD EPYC).", "HSE06-D3(BJ) single points on 4 structures in our DFT code, with a search for lower electronic states (149 atoms): 2,101 s on 16 vCPUs (Intel Xeon).", "a run of our DFT code that needed more memory (147 atoms): 1,979 s on 16 vCPUs (Intel Xeon).", "ωB97M-V single points on 4 structures in our DFT code, with a search for lower electronic states (149 atoms): 209 s on one H100.", "r²SCAN+rVV10 force constants by finite differences in our DFT code, 5 runs (147 to 149 atoms): 417 to 1,113 s each on 16 vCPUs (AMD EPYC).", "r²SCAN+rVV10 force constants by finite differences in our DFT code, 2 runs (1 to 2 atoms): 34 to 36 s each on 8 vCPUs (AMD EPYC, Intel Xeon)."]}